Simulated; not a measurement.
{"formula": "CePuMg2Hg4", "space_group": "R-3m", "property": "plasma frequency and Fermi velocity", "method": {"name": "r²SCAN", "program": "The DFT code and BoltzTraP2 26.3.1", "known_error": "In our tests on 28 metals, its plasma frequencies missed the measured ones by 13% in the median and were mostly too high, most of all in the magnets Fe and FeSn, at 1.7 and 2.6 times the measured."}, "notes": ["BoltzTraP2 interpolated the bands from 2930 irreducible k-points. The sums over the Fermi surface are at 300 K, without spin–orbit coupling, averaged over magnetic domains. The plasma frequency is Drude's, unscreened. All electrons are taken to have one mean free path λ, which isn't calculated. Correlations that make electrons heavier are left out.", "In reality an actinide's 5f bands are much changed by spin–orbit coupling and by correlation, which are left out, so these figures are only a rough guide wherever those bands reach the Fermi level.", "These are the figures of the magnetic order that is given, and can change much with that order.", "Where Ce's 4f states lie at the Fermi level, their correlation can make the real velocity and plasma frequency far lower.", "The remaining notes are on the crystal's structure and ground state.", "r²SCAN leaves the 4f electron of trivalent Ce at the Fermi level, which can make an insulator a metal. A partly filled 4f shell has several states in r²SCAN, and a calculation can end in one that is up to 0.1 eV per atom above the lowest.", "A partly filled 5f shell has several states in r²SCAN, and a calculation can end in one that is up to 0.1 eV per atom above the lowest, with another gap and another ranking of the magnetic orders. In our tests, r²SCAN's volumes for metals with moments on plutonium ran from 6% too small to 10% too large.", "The ground state's moments on plutonium are the spins alone, without the orbital moments that spin–orbit coupling brings. The real moments on plutonium, and their order, may be quite different, and in many such metals they vanish.", "DFT can miss strong correlation in the 5f bands of plutonium, so the real states at the Fermi level may be quite different.", "r²SCAN can give a metal moments that are too large, or that the real one lacks, and can choose the wrong order."], "structure": {"cell": {"a": 5.147, "c": 25.285}, "sites": [["Ce", "3a", 0, 0, 0], ["Pu", "3b", 0, 0, 0.5], ["Mg", "6c", 0, 0, 0.2487], ["Hg", "6c", 0, 0, 0.126], ["Hg", "6c", 0, 0, 0.3769]], "relaxed_in": "r²SCAN", "starting_structure": "a calculated one from the Alexandria database"}, "values": {"plasma_frequency_eV": 2.79, "rms_fermi_velocity_1e5_m_per_s": 3.16, "resistivity_times_mean_free_path_1e-16_ohm_m2": 23.3, "lowest_plasma_frequency_eV": 2.59, "highest_plasma_frequency_eV": 2.88, "resistivity_times_mean_free_path_along_best_axis_1e-16_ohm_m2": 22.2, "resistivity_times_mean_free_path_along_worst_axis_1e-16_ohm_m2": 25.7}, "ground_state": {"method": "r²SCAN", "program": "dft", "energy_above_hull_meV_per_atom": 0, "magnetic_order": "antiferromagnetic"}, "notes_on_the_results": {"notes": ["The plasma frequency is 2.88 eV in the ab plane and 2.59 along c, with a root mean square of 2.79. On their own k-mesh, these sums have 0.72 states per eV and atom at the Fermi level.", "The resistivity times λ is 22.2 × 10⁻¹⁶ Ω m² in the ab plane and 25.7 along c, with a harmonic mean of 23.3."]}, "run_times": {"this_property": ["r²SCAN single point with band energies, 13 runs (16 atoms, 240 k-points, spin-polarised): from 4.2 min (bands at 72 k-points) to 29 min (bands at 410 k-points) on 16 vCPUs (Intel Xeon), summing to 2.2 h.", "BoltzTraP2, band interpolation and Boltzmann transport, 5 runs (16 atoms, 22 bands): from 5 s (72 irreducible k-points) to 56 s (2,930 irreducible k-points) on 4 vCPUs (Intel Xeon), summing to 86 s.", "Together these used 36 vCPU-hours."]}}